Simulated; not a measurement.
{"formula": "Sc2NbCo2", "space_group": "Immm", "property": "magnetic moments under pressure", "method": {"name": "r²SCAN, from cells of slightly less and more volume with the shape and atoms relaxed, at 0 K", "program": "dft", "known_error": "In our tests of r²SCAN on three strongly magnetic metals, the net moment's fall with pressure was within 12% of the measured one in two of them, but three times too small in YFe₂, and in 29 crystals whose d ln m/d ln V was 1 or more, another meta-GGA found no magnetic order in half, and typically differed by a factor of two in the rest."}, "notes": ["The remaining notes are on the crystal's structure and ground state.", "r²SCAN puts the magnetic metals Cr, Fe and Co too low in energy beside many of their compounds, so one that has been made can seem unstable, most of all where that element is among its competing phases."], "caution": "The crystal's structure or ground state is in some doubt; see the notes after the results.", "values": {"log_moment_slope_with_log_volume": 10.9, "hydrostatic_bulk_modulus_GPa": 112}, "structure": {"cell": {"a": 3.828, "b": 5.221, "c": 8.44}, "sites": [["Sc", "4i", 0, 0, 0.294], ["Nb", "2b", 0, 0.5, 0.5], ["Co", "4g", 0, 0.2852, 0]], "relaxed_in": "r²SCAN", "starting_structure": "a calculated one from the Alexandria database"}, "ground_state": {"method": "r²SCAN", "program": "dft", "energy_above_hull_meV_per_atom": 125, "magnetic_order": "antiferromagnetic", "kind_of_order_is_decided_in_this_method": false}, "notes_on_the_results": {"notes": ["With 2% less and more volume (steps of 0.02 in ln V), and the shape and atoms relaxed, in the same magnetic order, the pressure changes by +2.31 and −2.15 GPa, which is a bulk modulus of 112 GPa. Each 1% of volume changes a by 0.30%, b by 0.23% and c by 0.47%.", "The integral of the spin density's size, which is 0.33 μB per atom, changes by −23.67% when squeezed and by +19.85% when stretched, so d ln m/d ln V is 10.88.", "The remaining notes are on the crystal's structure and ground state.", "The magnetic order is undecided, since the lowest states are too close to rank with confidence. DFT often gives a metal weak moments that the real one lacks, so this one's may not be real."]}, "run_times": {"this_property": ["r²SCAN relaxation in a fixed cell, 8 runs (10 atoms, 540 k-points, spin-polarised): from 31 s (1 step) to 67 s (3 steps) on 16 vCPUs (AMD EPYC), summing to 6.7 min."]}}